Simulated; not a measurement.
{"formula": "Na4BaSi2Se6", "space_group": "C2", "property": "effective masses", "method": {"name": "r²SCAN+rVV10 without spin–orbit coupling or phonons, as the bare bands' conductivity masses, averaged over each edge's carriers at 300 K", "program": "The DFT code and BoltzTraP2 26.3.1", "known_error": "In our tests against HSE06 with spin–orbit coupling, r²SCAN's mean masses were 8% off for the electrons of 12 semiconductors and 13% off for the holes of nine, which were mostly too light."}, "notes": ["A carrier's mass is the harmonic mean over directions.", "The distance to the next band is the least at one k-point, among the states within 0.1 eV of the edge.", "Coordinates of k are in the reciprocal axes of the conventional cell.", "The remaining notes are on the crystal's structure and ground state.", "The gap in r²SCAN+rVV10 is typically 20 to 30% too narrow, by our tests."], "values": {"electron_mass_mₑ": 0.7, "electron_masses_by_direction_mₑ": {"along b": 0.49, "at 4° from a": 0.5, "at 4° from the normal to the ab plane": 5.3}, "electron_density_of_states_mass_mₑ": 1.6, "effective_density_of_conduction_states_at_300_K_per_cm3": 5.2e+19, "conduction_bottom_at": "near k = (0.32, 1, −0.43)", "distance_to_the_next_conduction_band_eV": 0.2, "hole_mass_mₑ": 2.1, "hole_masses_by_direction_mₑ": {"at 8° from the normal to the ab plane": 1.2, "along b": 2.3, "at 8° from a": 6.0}, "hole_density_of_states_mass_mₑ": 2.8, "effective_density_of_valence_states_at_300_K_per_cm3": 1.2e+20, "valence_top_at": "zone-boundary point k = (0, 1, 0.5)", "distance_to_the_next_valence_band_eV": 0.22}, "structure": {"cell": {"a": 7.19, "b": 12.398, "c": 7.962, "beta": 107.83}, "sites": [["Na", "2a", 0, 0, 0], ["Na", "2a", 0, 0.3192, 0], ["Na", "2a", 0, 0.6563, 0], ["Na", "2b", 0, 0.4909, 0.5], ["Ba", "2b", 0, 0.1584, 0.5], ["Si", "4c", 0.0506, 0.8259, 0.6555], ["Se", "4c", 0.2176, 0.836, 0.2498], ["Se", "4c", 0.2196, 0.6691, 0.752], ["Se", "4c", 0.2502, 0.9712, 0.7544]], "relaxed_in": "r²SCAN+rVV10", "starting_structure": "a calculated one from the Open Quantum Materials Database"}, "ground_state": {"method": "r²SCAN+rVV10", "program": "dft", "energy_above_hull_meV_per_atom": 0, "magnetic_order": "none"}, "run_times": {"this_property": ["r²SCAN+rVV10 single point with band energies, 5 runs (13 atoms, 30 k-points): from 10 s (bands at 53 k-points) to 68 s (bands at 320 k-points) on 16 vCPUs, summing to 3.6 min.", "BoltzTraP2, band interpolation and Boltzmann transport (13 atoms, 5 bands, 552 irreducible k-points): 5 s on 4 vCPUs (AMD EPYC).", "Together these used 58 vCPU-minutes."]}}